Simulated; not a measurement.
{"fragment": "TiCpCl", "formula": "TiC5H5Cl", "abbreviations": {"Cp": "cyclopentadienyl, C5H5"}, "face": "γ-TiAl(110)", "about": "Part of a network of reactions for the thermal atomic layer deposition of TiAl on itself. The slab was cut from the crystal at rev-vdW-DF2's lattice (a = 2.808, c = 4.064 Å), and is 8.4 Å thick, with its lowest 57% of atoms held and Al outermost. Its indices are those of the usual four-atom cell, whose a is √2 times that one. In rev-vdW-DF2 it had the lowest surface energy, by only 1 to 3%, of 8 endings of 5 low-index faces that aren't polar, each in its smallest cell, at chemical potentials midway between those of the film's equilibria with its two neighbouring solids. In rev-vdW-DF2's tests of this slab with Cl, CO and an adatom, a finer k-mesh than the energies' moved an energy of adsorption by up to 0.02 eV (1.3%), a wider cell (where the site was the same) by 0.02 eV (1.4%), and more held layers by 0.09 eV (6.0%), where the percentages are of those energies' mean size. The film is taken to be this form of the crystal, though it may grow in another, or be amorphous. The clean slab has no moment in rev-vdW-DF2, but r²SCAN+rVV10 has a magnetic state that is 5 meV an atom lower, which isn't used.", "method": "Plane-wave PAW DFT. rev-vdW-DF2 made the structures and vibrations, from starts that learned potentials proposed, and r²SCAN+rVV10, optB88-vdW and RPBE are single points on those structures. optB88-vdW is close kin to rev-vdW-DF2, so their agreement shows little, and RPBE has no dispersion, so it binds large fragments too weakly. A star marks what is adsorbed. Each fragment is alone in its cell on a clean face, where a film that grows is crowded and rough. Energies are electronic, with no zero-point energy unless they say so. The slab is Al48Ti36, with its lowest 48 atoms held, in a cell of 1.37 nm² by 25 Å, with a dipole correction. Its k-mesh is 2×2 shifted for structures and 3×3 for energies, which are extrapolated from a Gaussian smearing of 0.2 eV. Each energy had a search for lower electronic states. rev-vdW-DF2's also tested for a magnet, and the other methods have spin only where it found one. Free molecules and solids were relaxed in rev-vdW-DF2 too, in cells and meshes of their own, and each method has one cutoff for them and the slab. Atoms count as bonded within 1.22 times the sum of their covalent radii plus 0.1 Å, and hollows of different stacking aren't told apart. Wavenumbers are with the slab held still, so by the reduced mass the stretch of a bond to one of its atoms is too low, by up to about half where that atom is much the lighter.", "search": "The learned potential PET-MAD relaxed 112 starts, which were made by docking it at random sites. It then tried 96 changes to the lowest. Another learned potential relaxed 144 more starts. DFT relaxed 2 of the proposed structures.", "known_errors": ["Against 9 binding energies of H, O and small molecules on Ru, Rh and Ir, derived from measurements, the mean absolute error was 0.33 eV (29% of the mean size) in rev-vdW-DF2, 0.49 (43%) in r²SCAN+rVV10, 0.33 (29%) in optB88-vdW and 0.29 (25%) in RPBE. In rev-vdW-DF2, all of them were too strong. RPBE's error is mostly that of NH₃ and two alkanes, which it binds too weakly or not at all. In rev-vdW-DF2, 7 differences between them of over 0.2 eV (0.61 on average) were 25% off, and 100% had the right sign. So rev-vdW-DF2 missed our pass mark (0.2 eV and 25%, with differences under 50% off and 85% right in sign). Trends between faces are barely tested. No measured case had a halogen, a precursor or a large ligand, or was on Mo or a compound.", "In all 26 whole reactions that were checked against tabulated enthalpies (of metal halides, carbonyls and RuO₄), all four methods put the way from the gaseous precursor to the film too far uphill, by a mean 1.6 to 1.9 eV a molecule (47% to 57% of the mean size). Their spread doesn't show this error, and how it's shared among the steps is unknown.", "A random 75 early fragments were searched again, about three times as hard and from another seed. In rev-vdW-DF2 that found a state over 0.1 eV lower (3% of a mean formation energy) in 6 of them, by at most 0.8 eV. The larger ones among them had had about 50 to 65 starts on PET-MAD, where later ones have 112."], "first_starts_that_became_something_else_on_PET-MAD": {"TiH(cyclo[CCHCHCHCH])Cl*": 6, "Ti(cyclo[CCHCHCHCH])Cl* + H*": 4}, "formation_energy_eV": {"reaction": "Ti(solid) + 5 CH4(g) + HCl(g) → TiCpCl* + 8 H2(g)", "rev-vdW-DF2": 2.22, "r²SCAN+rVV10": 2.67, "optB88-vdW": 2.11, "RPBE": 3.7, "range": "1.59 eV, 59% of their mean size (0.56 eV without RPBE)", "signs": "agree"}, "in_rev-vdW-DF2": {"bonded": "Ti to 4 Al and 1 Ti; C to 1 Al; Cl to 1 Al", "bonds_to_the_slab_Å": {"Ti1–Ti(s)": [2.8], "Ti1–Al(s)": [2.84, 2.86, 2.92, 2.94], "C2–Al(s)": [2.52], "Cl12–Al(s)": [2.33]}, "own_bonds_Å": {"Ti1–C2": 2.38, "Ti1–C4": 2.38, "C2–C4": 1.44, "Ti1–C6": 2.38, "C4–C6": 1.41, "Ti1–C8": 2.4, "C6–C8": 1.43, "Ti1–C10": 2.4, "C2–C10": 1.44, "C8–C10": 1.41, "Ti1–Cl12": 2.48}, "bader_charge_e": -0.25, "bader_charges_e": {"Ti1": 1.12, "C2": -0.32, "C4": -0.15, "C6": -0.12, "C8": -0.12, "C10": -0.14, "Cl12": -0.8}, "work_function_eV": {"clean": 4.29, "with_it": 4.0}, "d_band_centre_of_the_bonded_atoms_when_clean_eV": 1.13, "moment_of_the_cell_μB": 0.34, "largest_move_of_a_slab_atom_Å": 0.11, "structure_Å": "Ti1 0.00 0.00 1.50; C2 -1.67 -1.38 2.49; H3 -2.53 -1.95 2.13; C4 -1.78 -0.08 3.09; H5 -2.65 0.57 3.05; C6 -0.59 0.15 3.81; H7 -0.33 1.06 4.35; C8 0.25 -0.99 3.67; H9 1.26 -1.09 4.08; C10 -0.40 -1.94 2.87; H11 -0.03 -2.91 2.57; Cl12 1.76 1.52 2.37; Ti(s) 0.08 0.00 -1.29; Al(s) -2.00 1.41 0.07; Al(s) 2.17 1.39 0.08; Al(s) 2.11 -1.42 0.07; Al(s) -2.00 -1.37 -0.01"}, "doubts": ["Some of these results are doubtful; see the notes after them."], "notes_on_the_results": {"doubts": ["It has a moment, but r²SCAN+rVV10 would make the whole slab a magnet. So that method ran without spin, and its energy includes rev-vdW-DF2's change with spin, of -0.00 eV.", "It has a moment in RPBE that differs from rev-vdW-DF2's by over 2 μB, so that energy may include the slab's own magnetism."]}, "run_times": ["a search for a fragment's poses with the learned potential PET-MAD (96 atoms): 1,018 s on 16 vCPUs (AMD EPYC).", "relaxations with a learned potential, and not DFT (96 atoms): 28 s on one shared H100.", "rev-vdW-DF2 relaxation of a slab, 3 runs (84 to 96 atoms): 24 to 534 s each on 16 vCPUs (AMD EPYC).", "rev-vdW-DF2 single point on a slab, with a search for lower electronic states, 4 runs (84 to 96 atoms): 22 to 383 s each on 16 vCPUs (AMD EPYC, Intel Xeon).", "r²SCAN+rVV10 single point on a slab, with a search for lower electronic states, 2 runs (84 to 96 atoms): 85 to 193 s each on 16 vCPUs (AMD EPYC, Intel Xeon).", "optB88-vdW single point on a slab, with a search for lower electronic states, 2 runs (84 to 96 atoms): 35 to 370 s each on 16 vCPUs (AMD EPYC).", "RPBE single point on a slab, with a search for lower electronic states, 2 runs (84 to 96 atoms): 26 to 1,632 s each on 16 vCPUs (AMD EPYC, Intel Xeon).", "rev-vdW-DF2 force constants of an adsorbate by finite differences in the DFT code, 2 runs (96 atoms): 3,130 to 3,881 s each on 16 vCPUs (Intel Xeon)."]}